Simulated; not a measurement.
{"formula": "Ir", "space_group": "Fm-3m", "property": "relaxed structure and ground state", "method": {"name": "revPBE", "program": "dft", "in_general": "The crystal is relaxed with density functional theory in a plane-wave PAW code, using revPBE, a GGA functional, with spin. DFT starts from a learned potential's guess (PET-MAD or PET-OMat) where that lies near the starting structure, and from the starting structure too where the guess goes far. A few collinear magnetic orders are tried wherever a moment survives, and the relaxation keeps the starting symmetry unless such an order lowers it. All this is at 0 K, for perfectly ordered crystals, without zero-point energy, spin–orbit coupling, a Hubbard U or long-range dispersion forces."}, "structure": {"cell": {"a": 3.882}, "sites": [["Ir", "4a", 0, 0, 0]], "relaxed_in": "revPBE", "starting_structure": "a measured one from the Crystallography Open Database", "before_relaxation": {"space_group": "Fm-3m", "cell": {"a": 3.839}, "sites": [["Ir", "4a", 0, 0, 0]]}}, "values": {"volume_Å3_per_atom": 14.62, "density_g_per_cm3": 21.83, "formation_energy_eV_per_atom": 0.0, "band_gap_eV": 0.0, "magnetic_order": "none"}, "measured": ["Measured at an unlisted temperature: a = 3.839 Å (Wyckoff, Crystal Structures, volume 1, 1963; COD 9008470). The relaxed volume is 3.4% larger."], "notes_on_the_results": {"notes": ["Relaxed Ir: space group Fm-3m, 1 atom in the primitive cell, 14.62 Å³ per atom, 21.83 g/cm³", "Neighbours: Ir has 12 Ir at 2.74 Å [cuboctahedron].", "Formation energy: 0.000 eV per atom, from fcc Ir (space group Fm-3m).", "Magnetism: no moments. No lower state came from starting with parallel or opposed spins.", "Band gap (revPBE): none, so it is a metal. The density of states at the Fermi level, averaged over about 0.1 eV, is 0.96 per eV per atom."]}, "run_times": {"this_calculation": ["revPBE single point, 6 runs: from 1 s (1 atom, 15×15×15 k-mesh, spin-polarised, light settings) to 5 s (2 atoms, 2,048 k-points, spin-polarised, light settings) on 4 vCPUs, summing to 14 s.", "revPBE relaxation, 2 runs (1 atom): 4 s (24×24×24 k-mesh, 4 steps) and 8 s (18×18×18 k-mesh, 5 steps) on 4 vCPUs.", "revPBE single point with band energies (1 atom, 14×14×14 k-mesh, bands at 413 k-points): 1 s on 4 vCPUs (AMD EPYC).", "Together these used 1.8 vCPU-minutes."]}}